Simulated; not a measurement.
{"material": "amorphous La₀.₅Y₀.₅O₀.₉₁N₀.₃₉ on GaN", "family": "amorphous insulators on GaN and silicon carbide", "design": {"channel": "GaN", "host": "La", "guest": "Y", "share": 0.5, "nitrogen": 0.3}, "what": "one cell of amorphous La₀.₅Y₀.₅O₀.₉₁N₀.₃₉", "formula": "La21Y21N16O39", "method": "Quenched from the melt with the learned potential PET-MAD, which also gave the vibrations, and relaxed with its cell in r²SCAN (our DFT code). The gap with vibrations is from one snapshot, so its difference from the gap at rest is noisy. A gap is at Γ. It passes over one filled level for every 20 anions, and up to as many empty ones that are spread over fewer than ten atoms. The optical permittivity is from r²SCAN in VASP.", "check_against_measurements": {"summary": "Barriers for holes were compared with 18 photoemission values from three groups, mostly of simple oxides on GaN. A change of insulator within one group's values was 0.63 eV off, against 1.03 eV for predicting no change, but among the metal oxides alone it was hardly better than predicting no change. Barriers for electrons failed the same check (1.6 eV off, no better than no change), and oxynitrides, the interface's own dipole and the other properties are unchecked.", "properties": {"barrier for holes": {"bar": "missed, with an error in a change of 0.63 eV, where 0.5 was allowed and predicting no change gives 1.03", "least_change_taken_as_resolved": "0.65 eV"}}, "failed": {"barrier for electrons": "an error in a change of 1.63 eV, against a bar of 0.50 and 1.60 for predicting no change"}}, "known_limit": "Against 12 measured cases on GaN and SiC, ten of this method's conduction edges were within about 0.8 eV, as often high as low. MgO's was about 3 eV too low, and that of an oxide of Al and Ti 1.5 eV too high. So a change in the barrier for electrons between insulators was no better than predicting none.", "caveats": ["By our own rule, a cell is partly crystallised if its cations' strongest Bragg peak is over half a perfect crystal's. Glassy ones have 0.15 to 0.4 of it, and some lie between.", "The hybrid's gaps of these glasses can miss those of real films by about 2 eV either way. Silica's is 9.9 eV against a measured 8.9 (Afanas'ev and Stesmans, 2000), and MgO's barriers on GaN are 2.3 eV for holes and 0.1 for electrons, against a measured 1.2 and 2.8 (Supardan and colleagues, 2019)."], "quench_ps": 13.8, "partly_crystallised": false, "density_g_cm3": 5.452, "optical_permittivity_zz": 4.822, "gap_ev": {"r2scan": 1.885, "hse06": 2.56, "dielectric_dependent_pbe0": 2.983, "dielectric_dependent_pbe0_with_vibrations": 2.93}, "cations": {"La": {"anions_around": 5.667, "median_bond_angstrom": 2.475}, "Y": {"anions_around": 5.524, "median_bond_angstrom": 2.289}}, "largest_force_left_ev_angstrom": 0.038, "structure_from_learned_potential": {"lattice_angstrom": [[12.006, 0.0, 0.0], [0.0, 12.006, 0.0], [0.0, 0.0, 12.006]], "sites_fractional": [["O", 0.8533, 0.8566, 0.1743], ["La", 0.9912, 0.2559, 0.266], ["La", 0.7068, 0.7381, 0.3912], ["La", 0.8986, 0.2051, 0.6893], ["O", 0.2385, 0.4773, 0.1258], ["O", 0.0834, 0.2347, 0.7202], ["O", 0.5853, 0.6009, 0.4053], ["La", 0.7975, 0.2248, 0.0093], ["O", 0.6537, 0.0827, 0.3418], ["Y", 0.556, 0.4508, 0.9903], ["N", 0.9661, 0.6338, 0.0574], ["Y", 0.2834, 0.411, 0.9394], ["La", 0.5465, 0.2195, 0.1794], ["O", 0.5485, 0.8087, 0.9407], ["O", 0.606, 0.2445, 0.5921], ["N", 0.6604, 0.0866, 0.0582], ["O", 0.5587, 0.3644, 0.827], ["Y", 0.7338, 0.2347, 0.4427], ["N", 0.4232, 0.0305, 0.154], ["O", 0.3065, 0.7137, 0.5437], ["O", 0.3554, 0.4134, 0.5187], ["La", 0.9259, 0.9263, 0.83], ["O", 0.4884, 0.6476, 0.727], ["Y", 0.1662, 0.7922, 0.6754], ["Y", 0.6614, 0.4706, 0.2688], ["Y", 0.195, 0.7862, 0.39], ["La", 0.479, 0.1959, 0.7807], ["N", 0.7806, 0.8601, 0.6815], ["N", 0.844, 0.0968, 0.5266], ["Y", 0.057, 0.4756, 0.1016], ["O", 0.5401, 0.8618, 0.4795], ["O", 0.7538, 0.6281, 0.2386], ["Y", 0.7452, 0.0022, 0.2035], ["N", 0.172, 0.087, 0.186], ["Y", 0.3628, 0.6068, 0.1356], ["La", 0.0194, 0.9785, 0.1262], ["Y", 0.5176, 0.9842, 0.9996], ["O", 0.2771, 0.4212, 0.7466], ["N", 0.0441, 0.4623, 0.2921], ["La", 0.9518, 0.699, 0.2397], ["O", 0.3464, 0.1761, 0.6395], ["O", 0.2124, 0.9617, 0.4705], ["Y", 0.2771, 0.8992, 0.1549], ["La", 0.6733, 0.7178, 0.0915], ["La", 0.9006, 0.7146, 0.621], ["Y", 0.0346, 0.2862, 0.9003], ["La", 0.3864, 0.9713, 0.5921], ["O", 0.3604, 0.8442, 0.3122], ["N", 0.8407, 0.3482, 0.8342], ["La", 0.1929, 0.044, 0.8255], ["O", 0.6253, 0.8479, 0.2415], ["O", 0.8182, 0.3546, 0.3339], ["O", 0.385, 0.0745, 0.9108], ["O", 0.3101, 0.7583, 0.0398], ["O", 0.3042, 0.8879, 0.7517], ["Y", 0.3045, 0.1625, 0.0626], ["Y", 0.2436, 0.1035, 0.3565], ["Y", 0.3894, 0.7262, 0.8698], ["N", 0.0943, 0.9194, 0.9495], ["N", 0.4215, 0.3094, 0.0513], ["O", 0.6694, 0.36, 0.1108], ["O", 0.1061, 0.4687, 0.5703], ["N", 0.0935, 0.461, 0.9136], ["La", 0.6534, 0.7258, 0.7775], ["Y", 0.4619, 0.2663, 0.4894], ["La", 0.2263, 0.4408, 0.3458], ["Y", 0.114, 0.528, 0.7463], ["O", 0.5373, 0.0269, 0.6999], ["N", 0.0588, 0.9615, 0.6974], ["O", 0.9744, 0.312, 0.0782], ["O", 0.9183, 0.1166, 0.8827], ["N", 0.0222, 0.6979, 0.7794], ["N", 0.1572, 0.2532, 0.4162], ["O", 0.0624, 0.7913, 0.5164], ["O", 0.5726, 0.3243, 0.3527], ["O", 0.2038, 0.231, 0.9301], ["La", 0.0156, 0.9865, 0.5179], ["La", 0.6981, 0.414, 0.7006], ["La", 0.8715, 0.5453, 0.8904], ["Y", 0.3584, 0.553, 0.6479], ["N", 0.7805, 0.5932, 0.7144], ["O", 0.8819, 0.1188, 0.1785], ["O", 0.8267, 0.3426, 0.5694], ["O", 0.5433, 0.5708, 0.1492], ["N", 0.115, 0.8222, 0.2259], ["O", 0.4007, 0.5573, 0.9549], ["La", 0.9374, 0.4669, 0.4598], ["La", 0.6828, 0.9927, 0.5781], ["O", 0.2505, 0.6512, 0.7709], ["La", 0.1126, 0.7228, 0.9636], ["Y", 0.2051, 0.3038, 0.6031], ["Y", 0.4366, 0.7055, 0.4167], ["Y", 0.5025, 0.9673, 0.3171], ["O", 0.4184, 0.1005, 0.4208], ["O", 0.8733, 0.6495, 0.4334], ["O", 0.6856, 0.5953, 0.9419], ["O", 0.3092, 0.621, 0.3175]]}, "structure_after_r2scan": {"lattice_angstrom": [[12.4, 0.214, -0.267], [0.214, 11.954, -0.098], [-0.267, -0.098, 11.583]], "sites_fractional": [["O", 0.8733, 0.8756, 0.3023], ["La", 0.9868, 0.275, 0.2766], ["La", 0.7045, 0.7464, 0.3896], ["La", 0.9068, 0.1828, 0.6876], ["O", 0.2474, 0.5022, 0.1361], ["O", 0.0812, 0.2278, 0.7215], ["O", 0.58, 0.6131, 0.3961], ["La", 0.8121, 0.2207, 0.0108], ["O", 0.6421, 0.0903, 0.3218], ["Y", 0.5523, 0.4533, 0.9735], ["N", 0.96, 0.6366, 0.0628], ["Y", 0.282, 0.4178, 0.9577], ["La", 0.5656, 0.2122, 0.1588], ["O", 0.5397, 0.8095, 0.9163], ["O", 0.6088, 0.2241, 0.5765], ["N", 0.6776, 0.0827, 0.0475], ["O", 0.5366, 0.3922, 0.7841], ["Y", 0.7308, 0.228, 0.4361], ["N", 0.4461, 0.0273, 0.1332], ["O", 0.3083, 0.8266, 0.5317], ["O", 0.3623, 0.3884, 0.5446], ["La", 0.9391, 0.9197, 0.8377], ["O", 0.4841, 0.6604, 0.6669], ["Y", 0.1662, 0.7955, 0.6622], ["Y", 0.6583, 0.4745, 0.2664], ["Y", 0.2035, 0.7997, 0.3706], ["La", 0.4408, 0.2193, 0.8011], ["N", 0.771, 0.857, 0.6989], ["N", 0.8238, 0.0812, 0.5258], ["Y", 0.0658, 0.4865, 0.1118], ["O", 0.5505, 0.8648, 0.4922], ["O", 0.7443, 0.6311, 0.2273], ["Y", 0.7567, 0.0005, 0.2156], ["N", 0.2042, 0.0727, 0.1765], ["Y", 0.3598, 0.6338, 0.1842], ["La", 0.0463, 0.9777, 0.1555], ["Y", 0.5333, 0.9924, 0.9564], ["O", 0.2767, 0.3893, 0.7637], ["N", 0.0329, 0.4775, 0.3051], ["La", 0.9517, 0.694, 0.2584], ["O", 0.312, 0.1449, 0.6603], ["O", 0.1234, 0.9762, 0.384], ["Y", 0.3004, 0.9078, 0.1189], ["La", 0.6367, 0.7123, 0.0843], ["La", 0.9036, 0.722, 0.6288], ["Y", 0.0392, 0.295, 0.903], ["La", 0.3961, 0.9711, 0.623], ["O", 0.374, 0.8277, 0.2741], ["N", 0.8392, 0.3433, 0.8395], ["La", 0.1804, 0.0481, 0.8251], ["O", 0.639, 0.8575, 0.2313], ["O", 0.8091, 0.3621, 0.3357], ["O", 0.3638, 0.0699, 0.9096], ["O", 0.3217, 0.7428, 0.0289], ["O", 0.2967, 0.8813, 0.7679], ["Y", 0.3195, 0.1638, 0.0647], ["Y", 0.2354, 0.1033, 0.3612], ["Y", 0.3817, 0.73, 0.8541], ["N", 0.1004, 0.9195, 0.9619], ["N", 0.4352, 0.3012, 0.0061], ["O", 0.6671, 0.3631, 0.1009], ["O", 0.1021, 0.4596, 0.571], ["N", 0.095, 0.4684, 0.917], ["La", 0.6503, 0.7155, 0.7581], ["Y", 0.469, 0.26, 0.471], ["La", 0.2047, 0.4643, 0.3928], ["Y", 0.1284, 0.5349, 0.7436], ["O", 0.5387, 0.0414, 0.7593], ["N", 0.0453, 0.9523, 0.6851], ["O", 0.9818, 0.3238, 0.0843], ["O", 0.9339, 0.1163, 0.887], ["N", 0.0345, 0.6975, 0.7764], ["N", 0.1596, 0.2653, 0.4086], ["O", 0.0749, 0.7648, 0.4914], ["O", 0.5711, 0.3264, 0.3426], ["O", 0.2013, 0.2401, 0.9478], ["La", 0.9712, 0.953, 0.4817], ["La", 0.7101, 0.405, 0.7009], ["La", 0.8753, 0.5475, 0.8967], ["Y", 0.4002, 0.4982, 0.7035], ["N", 0.7913, 0.5875, 0.7008], ["O", 0.8913, 0.1178, 0.1952], ["O", 0.8281, 0.326, 0.5696], ["O", 0.5252, 0.5692, 0.1372], ["N", 0.1266, 0.7921, 0.1924], ["O", 0.4031, 0.5466, 0.901], ["La", 0.9209, 0.4678, 0.4765], ["La", 0.6723, 0.0024, 0.607], ["O", 0.2665, 0.6392, 0.7263], ["La", 0.1174, 0.7237, 0.9899], ["Y", 0.2017, 0.2896, 0.6097], ["Y", 0.4456, 0.7063, 0.4813], ["Y", 0.5024, 0.9622, 0.3085], ["O", 0.4099, 0.0882, 0.4269], ["O", 0.864, 0.6461, 0.4401], ["O", 0.678, 0.5915, 0.9281], ["O", 0.3129, 0.6292, 0.3695]]}, "run_times": ["r²SCAN and HSE06 on the channel's crystal in our DFT code (4 atoms): 11 s on 16 vCPUs (Intel Xeon).", "melt, quench and vibrations of the glass with PET-MAD, 6 runs (97 atoms): 1,298 to 1,517 s each on 4 vCPUs (AMD EPYC).", "r²SCAN relaxation of the glass in our DFT code, 6 runs (97 atoms): 218 to 1,048 s each on 16 vCPUs (AMD EPYC, Intel Xeon).", "levels of the glass in our DFT code, once with HSE06 and twice with dielectric-dependent PBE0, 6 runs (97 atoms): 359 to 1,038 s each on 16 vCPUs (Intel Xeon).", "melt and quench of the insulator on the channel with PET-MAD, 10 runs (277 atoms): 1,206 to 1,757 s each on 16 vCPUs (AMD EPYC).", "r²SCAN relaxation of the stack in our DFT code, 10 runs (367 atoms): 575 to 2,028 s each on 16 vCPUs (AMD EPYC, Intel Xeon)."]}